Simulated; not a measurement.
{"formula": "Na3La2ScSe6", "space_group": "C2/m", "property": "relaxed structure and formation energy", "method": {"name": "r²SCAN+rVV10", "program": "dft"}, "notes": ["A learned potential took the relaxation's first steps, and DFT finished it. No distortion of lower symmetry was looked for, except any that an order of spins or orbitals brings, so the crystal may be unstable against one.", "The hull is built from a list of measured and predicted phases of these elements, in the same method. Most of those were relaxed by a learned potential and then loosely by DFT, which in a few left the potential's cell as it was.", "In our tests the cohesive energies of 22 transition metals missed by 0.4 eV per atom on average, and a compound carries its elements' errors in proportion.", "A label such as Na1 counts that element's sites, in the structure's order.", "The formation energy is relative to bcc Na, double hcp La, hcp Sc (ferromagnetic in r²SCAN+rVV10, unlike the real metal; the moments lower that metal by about 40 meV per Sc atom) and trigonal Se.", "Our list of phases has no other structure of this formula, so none was compared.", "The gap in r²SCAN+rVV10 is typically 20 to 30% too narrow, by our tests."], "structure": {"cell": {"a": 7.294, "b": 12.64, "c": 7.268, "beta": 109.67}, "sites": [["Na", "2a", 0, 0, 0], ["Na", "4g", 0, 0.332, 0], ["La", "4h", 0, 0.1665, 0.5], ["Sc", "2d", 0, 0.5, 0.5], ["Se", "4i", 0.2685, 0, 0.7321], ["Se", "8j", 0.2338, 0.3447, 0.7356]], "relaxed_in": "r²SCAN+rVV10", "before_relaxation": {"source": "a calculated one from the Alexandria database", "space_group": "C2/m", "cell": {"a": 7.347, "b": 12.733, "c": 7.396, "beta": 109.45}, "sites": [["Na", "2a", 0, 0, 0], ["Na", "4g", 0, 0.3333, 0], ["La", "4h", 0, 0.1666, 0.5], ["Sc", "2d", 0, 0.5, 0.5], ["Se", "4i", 0.2664, 0, 0.7278], ["Se", "8j", 0.2327, 0.3445, 0.7314]]}}, "values": {"formation_energy_eV_per_atom": -1.933, "energy_above_hull_meV_per_atom": 24, "cohesive_energy_eV_per_atom": 4.62, "band_gap_eV": 2.21, "gap_is_direct": false, "least_direct_gap_eV": 2.44, "density_g_per_cm3": 4.56, "volume_Å3_per_atom": 26.29, "magnetic_order": "none", "dimensions_of_bonding": 3, "is_polar": false, "nearest_neighbours_Å": {"Sc–Se": 2.76, "Na–Se": 2.97, "La–Se": 2.98}, "neighbours": {"Na1": "6 Se (4 at 2.97 and 2 at 3.19 Å) [NaSe₆ octahedron, angles 83 to 97°]", "Na2": "6 Se (2 at 2.97, 2 at 2.99 and 2 at 3.15 Å) [NaSe₆ octahedron, angles 82 to 94°]", "La": "6 Se (2 at 2.98 and 4 at 2.99 Å) [LaSe₆ octahedron, angles 82 to 94°]", "Sc": "6 Se (2 at 2.76 and 4 at 2.78 Å) [ScSe₆ octahedron]", "Se1": "1 Sc at 2.76 Å, 2 La at 2.98 Å and 3 Na (2 at 2.99 and 1 at 3.19 Å)", "Se2": "1 Sc at 2.78 Å, 3 Na (2 at 2.97 and 1 at 3.15 Å) and 2 La at 2.99 Å"}, "lowest_mixture_of_other_formulas": [{"formula": "NaLaSe2", "space_group": "R-3m", "share_of_atoms": 0.667, "formation_energy_eV_per_atom": -2.013, "structure_is_from": "the Materials Project"}, {"formula": "NaScSe2", "space_group": "R-3m", "share_of_atoms": 0.333, "formation_energy_eV_per_atom": -1.847, "structure_is_by_analogy": true}], "energy_above_that_mixture_meV_per_atom": 24}, "notes_on_the_results": {"notes": ["Through its 6 Se, each Na shares edges with 6 Na, 4 La and 2 Sc, and corners with 4 La and 2 Sc. Through its 6 Se, La shares edges with 6 Na, 3 La and 3 Sc, and corners with 6 Na. Through its 6 Se, Sc shares edges with 6 Na and 6 La, and corners with 6 Na.", "No moments survive from a start with parallel spins.", "The band gap is indirect, from Γ to the zone-boundary point k = (0, 1, 0). The least direct gap lies at the zone-boundary point k = (0.5, 0.5, −0.5). Here k is in the reciprocal axes of the conventional cell."], "on_the_method": {"known_error": "On compounds with a large volume per atom in our tests, it missed measured formation enthalpies by 0.06 eV per atom and volumes by 1.7% on average. Its competing phases and elements may have used any of our builds. Put on one zero, their energies agreed within 0.13 meV per atom in nine of ten, but about one magnetic run in fifty ended in another state."}}, "run_times": {"relaxation_and_ground_state": ["The learned potential PET-MAD, first guess at the structure, which DFT may not use (12 atoms): 16 s on 4 vCPUs (AMD EPYC).", "r²SCAN+rVV10 single point (12 atoms, 36 k-points, spin-polarised): 23 s on 4 vCPUs (Intel Xeon).", "r²SCAN+rVV10 single point (12 atoms, 5×5×5 k-mesh): 12 s on 16 vCPUs (Intel Xeon).", "r²SCAN+rVV10 relaxation (12 atoms, 36 k-points, 5 steps): 10 s on 16 vCPUs (Intel Xeon).", "r²SCAN+rVV10 single point with band energies, 2 runs (12 atoms, 36 k-points): 12 s (bands at 80 k-points) and 28 s (bands at 55 k-points) on 16 vCPUs.", "r²SCAN+rVV10 single point with band energies (12 atoms, 36 k-points, bands at 15 k-points): 34 s on 4 vCPUs (Intel Xeon).", "Together these used 21 vCPU-minutes."]}}